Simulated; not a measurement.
{"formula": "Cu2InAlSe4", "space_group": "I-4", "property": "orbital make-up of the electronic states", "method": {"name": "r²SCAN, with Löwdin's projections of the states", "program": "our DFT code", "known_error": "In our tests on 61 crystals, our DFT code and VASP agreed within 0.05 eV on a centre and 1 point on a share nine times in ten, but another choice of orbitals often changes a share by 10 to 60% of itself, and typically moves a centre by 0.1 eV, or by 0.3 for an early metal's d and 0.7 for a metal's p."}, "notes": ["Our DFT code projects the states on free atoms' orbitals, made orthogonal by Löwdin's method, and our own script averages over energy, so counts and shares are approximate.", "A shell's centre is the mean energy of the middle 80% of its filled states, over all its element's atoms, and its marks are the means around their 10% and 90% points. Its count includes its share of the bonds, so a formally empty shell has one too.", "The shares of the highest filled and the lowest empty state are means over any states that are degenerate with them. Those within 0.3 eV can differ, since a flatter band nearby can outweigh that state.", "These states are calculated without spin–orbit coupling, which would split In 5p and Se 4p.", "The remaining notes are on the crystal's structure and ground state.", "r²SCAN puts Cu's and Ag's filled d levels too high, so such a compound's gap is typically 0.6 to 1.1 eV too narrow, and can close."], "caution": "Some of these results are doubtful; see the notes after them.", "values": {"filled_shells": {"Cu 3d": {"electrons_per_atom": 9.8, "centre_eV": -1.61, "lower_mark_eV": -3.4, "upper_mark_eV": -0.6}, "In 5s": {"electrons_per_atom": 1.0, "centre_eV": -6.62, "lower_mark_eV": -12.4, "upper_mark_eV": -2.9}, "In 5p": {"electrons_per_atom": 1.5, "centre_eV": null, "lower_mark_eV": null, "upper_mark_eV": -1.7}, "Al 3p": {"electrons_per_atom": 1.6, "centre_eV": null, "lower_mark_eV": null, "upper_mark_eV": -2.0}, "Se 4p": {"electrons_per_atom": 4.7, "centre_eV": -3.72, "lower_mark_eV": -5.9, "upper_mark_eV": -1.0}}, "shares_within_0.3_eV_of_the_valence_band_top_percent": {"Cu 3d": 51, "Se 4p": 44, "In 5p": 1, "Al 3p": 1, "the rest": 4}, "shares_within_0.3_eV_of_the_conduction_band_bottom_percent": {"In 5s": 22, "Se 4p": 22, "Cu 3d": 4, "In 5p": 1, "the rest": 51}, "shares_of_the_highest_filled_state_percent": {"Cu 3d": 48, "Se 4p": 47, "Al 3p": 1, "In 5p": 1, "the rest": 3}, "shares_of_the_lowest_empty_state_percent": {"In 5s": 24, "Se 4p": 14, "Cu 3d": 1, "the rest": 61}}, "structure": {"cell": {"a": 5.697, "c": 11.362}, "sites": [["Cu", "2a", 0, 0, 0], ["Cu", "2c", 0, 0.5, 0.25], ["In", "2b", 0, 0, 0.5], ["Al", "2d", 0, 0.5, 0.75], ["Se", "8g", 0.2337, 0.2369, 0.8681]], "relaxed_in": "r²SCAN", "starting_structure": "a calculated one from the Materials Project"}, "ground_state": {"method": "r²SCAN", "program": "our DFT code", "energy_above_hull_meV_per_atom": 4, "magnetic_order": "none"}, "notes_on_the_results": {"notes": ["Part of In 5p lies far down, among the s bands, which pull its lower mark down to −13.8 eV, and can pull its centre too, which comes out at −5.92 eV, so neither is given as a value.", "Part of Al 3p lies far down, among the s bands, which pull its lower mark down to −13.8 eV, and can pull its centre too, which comes out at −6.73 eV, so neither is given as a value.", "Energies are from the valence-band top, and states are counted down to −12 eV, or −17 for In 5s, In 5p, Al 3p and Se 4p. A shell may have gaps between its marks, so its centre is a mean and needn't be a level. Weight in a distant band can pull a mark far out, and the centre too.", "At the conduction-band bottom the band is so light that few k-points lie near it, so the shares within 0.3 eV of it may be off by 10 points.", "The rest of the states lies in shells that aren't named, such as most elements' outer s, or in no orbital, as between the atoms. At the conduction-band bottom it is so large that the named shells are a poor description. Most metals' empty p shells aren't projected on, so their neighbours' counts and shares take in part of that weight."]}, "run_times": {"this_property": ["Our DFT code, r²SCAN single point with density of states (8 atoms, 6×6×6 k-mesh, 11×11×11 k-mesh for the density of states): 15 s on 16 vCPUs (AMD EPYC)."]}}